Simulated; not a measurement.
{"series": "Ions by the loss of MeCp from M(MeCp)(allyl), in the gas", "what_changes": "the central atom, M", "about": "These values are gathered from the members' own records, and the series may have further members that aren't given here. A pair of members is compared in the methods that have both. The methods disagree on it if two put it in opposite orders, each by more than any stated margin, and it's otherwise too close to tell if one is within that margin. Signs are counted likewise. A percentage is null where the mean size is within the margin. Agreement between methods doesn't show that they're right.", "quantities": [{"quantity": "the threshold at 0 K of dissociative attachment, with the electron on what is lost, in eV", "methods_and_checks": ["A threshold is the least energy that an electron has to bring for the parts at rest, with no barrier or resonance calculated, and a negative one means that the step gives out energy. Single points in PySCF, in a triple-zeta basis with diffuse functions (quadruple zeta for CCSD(T)), on ωB97X-D3(BJ) structures, with a shared spin–orbit shift and, unless the value is vertical, zero-point energy. A member may never have been made. Each ion has the lowest form that any start reached. Other isomers weren't searched for, and may lie lower. Thresholds of attachment aren't checked against measurements."], "members": [{"member": "e⁻ + Ni(MeCp)(allyl) → Ni(allyl) + MeCp⁻", "ωB97M-V": 2.09, "PBE0-D3(BJ)": 2.13, "r²SCAN-D4": 2.64, "B2GP-PLYP-D3(BJ)": 2.66}, {"member": "e⁻ + Pd(MeCp)(allyl) → Pd(allyl) + MeCp⁻", "ωB97M-V": 1.38, "PBE0-D3(BJ)": 1.49, "r²SCAN-D4": 1.67, "B2GP-PLYP-D3(BJ)": 1.77}], "agreement": {"margin": 0.05, "all methods": {"on_each_member's_sign": {"agree": 2, "disagree": 0}, "on_each_pair's_order": {"agree": 1, "disagree": 0}}, "PBE0-D3(BJ) against ωB97M-V": {"on_each_member's_sign": {"agree": 2, "disagree": 0}, "on_each_pair's_order": {"agree": 1, "disagree": 0}, "mean_difference": 0.075, "mean_absolute_difference_as_percent_of_the_mean_size": 4.3, "mean_absolute_difference_in_changes_between_members_as_percent_of_their_mean_size": 9.9}, "r²SCAN-D4 against ωB97M-V": {"on_each_member's_sign": {"agree": 2, "disagree": 0}, "on_each_pair's_order": {"agree": 1, "disagree": 0}, "mean_difference": 0.42, "mean_absolute_difference_as_percent_of_the_mean_size": 24.2, "mean_absolute_difference_in_changes_between_members_as_percent_of_their_mean_size": 36.6}, "B2GP-PLYP-D3(BJ) against ωB97M-V": {"on_each_member's_sign": {"agree": 2, "disagree": 0}, "on_each_pair's_order": {"agree": 1, "disagree": 0}, "mean_difference": 0.48, "mean_absolute_difference_as_percent_of_the_mean_size": 27.7, "mean_absolute_difference_in_changes_between_members_as_percent_of_their_mean_size": 25.4}}}, {"quantity": "the threshold at 0 K of dissociative ionisation, in eV", "methods_and_checks": ["A threshold is the least energy that an electron has to bring for the parts at rest, with no barrier or resonance calculated, and a negative one means that the step gives out energy. Single points in PySCF, in a triple-zeta basis with diffuse functions (quadruple zeta for CCSD(T)), on ωB97X-D3(BJ) structures, with a shared spin–orbit shift and, unless the value is vertical, zero-point energy. A member may never have been made. Each ion has the lowest form that any start reached. Other isomers weren't searched for, and may lie lower. The check that follows covers only the members that are marked as within it. On 16 measured thresholds of dissociative ionisation (of halomethanes, three hydrides and three carbonyls), ωB97M-V is off by a mean of 0.25 eV (2.1%), which passes the limit of 3% that was set beforehand, as do its trends."], "members": [{"member": "e⁻ + Ni(MeCp)(allyl) → Ni(allyl)⁺ + MeCp + 2 e⁻", "ωB97M-V": 10.42, "PBE0-D3(BJ)": 10.44, "r²SCAN-D4": 10.76, "B2GP-PLYP-D3(BJ)": 10.59}, {"member": "e⁻ + Pd(MeCp)(allyl) → Pd(allyl)⁺ + MeCp + 2 e⁻", "ωB97M-V": 9.31, "PBE0-D3(BJ)": 9.39, "r²SCAN-D4": 9.52, "B2GP-PLYP-D3(BJ)": 9.65}], "agreement": {"margin": 0.05, "all methods": {"on_each_member's_sign": {"agree": 2, "disagree": 0}, "on_each_pair's_order": {"agree": 1, "disagree": 0}}, "PBE0-D3(BJ) against ωB97M-V": {"on_each_member's_sign": {"agree": 2, "disagree": 0}, "on_each_pair's_order": {"agree": 1, "disagree": 0}, "mean_difference": 0.05, "mean_absolute_difference_as_percent_of_the_mean_size": 0.5, "mean_absolute_difference_in_changes_between_members_as_percent_of_their_mean_size": 5.4}, "r²SCAN-D4 against ωB97M-V": {"on_each_member's_sign": {"agree": 2, "disagree": 0}, "on_each_pair's_order": {"agree": 1, "disagree": 0}, "mean_difference": 0.275, "mean_absolute_difference_as_percent_of_the_mean_size": 2.8, "mean_absolute_difference_in_changes_between_members_as_percent_of_their_mean_size": 11.7}, "B2GP-PLYP-D3(BJ) against ωB97M-V": {"on_each_member's_sign": {"agree": 2, "disagree": 0}, "on_each_pair's_order": {"agree": 1, "disagree": 0}, "mean_difference": 0.255, "mean_absolute_difference_as_percent_of_the_mean_size": 2.6, "mean_absolute_difference_in_changes_between_members_as_percent_of_their_mean_size": 15.3}}}, {"quantity": "the threshold at 0 K of dissociative attachment, with the electron on what remains, in eV", "methods_and_checks": ["A threshold is the least energy that an electron has to bring for the parts at rest, with no barrier or resonance calculated, and a negative one means that the step gives out energy. Single points in PySCF, in a triple-zeta basis with diffuse functions (quadruple zeta for CCSD(T)), on ωB97X-D3(BJ) structures, with a shared spin–orbit shift and, unless the value is vertical, zero-point energy. A member may never have been made. Each ion has the lowest form that any start reached. Other isomers weren't searched for, and may lie lower. Thresholds of attachment aren't checked against measurements."], "members": [{"member": "e⁻ + Ni(MeCp)(allyl) → Ni(allyl)⁻ + MeCp", "ωB97M-V": 3.13, "PBE0-D3(BJ)": 2.98, "r²SCAN-D4": 3.35, "B2GP-PLYP-D3(BJ)": 3.62}, {"member": "e⁻ + Pd(MeCp)(allyl) → Pd(allyl)⁻ (rearranged) + MeCp", "note": "Pd(allyl)⁻ has 1 stretched or broken Pd–C bond (3.87 Å). So this value isn't comparable with an intact ion's.", "ωB97M-V": 2.18, "PBE0-D3(BJ)": 2.13, "r²SCAN-D4": 2.18, "B2GP-PLYP-D3(BJ)": 2.37}], "agreement": {"margin": 0.05, "all methods": {"on_each_member's_sign": {"agree": 2, "disagree": 0}, "on_each_pair's_order": {"agree": 1, "disagree": 0}}, "PBE0-D3(BJ) against ωB97M-V": {"on_each_member's_sign": {"agree": 2, "disagree": 0}, "on_each_pair's_order": {"agree": 1, "disagree": 0}, "mean_difference": -0.1, "mean_absolute_difference_as_percent_of_the_mean_size": 3.8, "mean_absolute_difference_in_changes_between_members_as_percent_of_their_mean_size": 10.5}, "r²SCAN-D4 against ωB97M-V": {"on_each_member's_sign": {"agree": 2, "disagree": 0}, "on_each_pair's_order": {"agree": 1, "disagree": 0}, "mean_difference": 0.11, "mean_absolute_difference_as_percent_of_the_mean_size": 4.1, "mean_absolute_difference_in_changes_between_members_as_percent_of_their_mean_size": 23.2}, "B2GP-PLYP-D3(BJ) against ωB97M-V": {"on_each_member's_sign": {"agree": 2, "disagree": 0}, "on_each_pair's_order": {"agree": 1, "disagree": 0}, "mean_difference": 0.34, "mean_absolute_difference_as_percent_of_the_mean_size": 12.8, "mean_absolute_difference_in_changes_between_members_as_percent_of_their_mean_size": 31.6}}}]}